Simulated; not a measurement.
{"molecule": "Sn(hmds)2", "what": "The cross section and rate for the ionisation of bis(bis(trimethylsilyl)amido)tin by electrons, with its polarisability, in the gas", "formula": "C12H36N2Si4Sn", "ligands": {"hmds": "bis(trimethylsilyl)amido"}, "about": "Each species is calculated as one molecule in vacuum, in its lowest form found. Molecules are chosen to fill series, and some have never been made.", "series": ["The ions of Sn(hmds)X, in the gas", "The ions of SnX2, in the gas", "The ions of SnF₂₋ₙ(hmds)ₙ, in the gas", "The ions of Sn(hmds)₂₋ₙ(OH)ₙ, in the gas"], "method": {"structure": "The lowest form found of the neutral, a singlet, from starts that the learned potential OrbMol-v2 proposed. It was relaxed in ωB97X-D3(BJ), in PySCF.", "cross_section": "The binary-encounter-Bethe (BEB) model of Kim and Rudd (Phys. Rev. A 50, 3954), a formula with no fitted constant, on the binding and kinetic energies of Hartree–Fock orbitals from PySCF 2.15.1. Those are in def2-TZVP. The level with the largest share (89%) of the orbital that ωB97X-D3(BJ)'s ion lacks is moved to ωB97M-V's vertical ionisation energy, as is any that lies above that, and the others keep Hartree–Fock's energies, which are often too deep. The rates depend strongly on those levels, so they're rougher than the peak. It's the total over all the ions that a collision gives, but leaves out excitation followed by autoionisation. Orbitals of like energies are listed together. Atoms beyond Ne have that basis uncontracted, and SBKJC core potentials, after Huo and Kim (Chem. Phys. Lett. 319, 576). Ionisation from those cores is left out.", "on_G₀W₀'s_levels": "The same sum, on ωB97X-D3(BJ)'s orbitals in that basis, with their binding energies from PySCF's G₀W₀ (density-fitted, by analytic continuation), and with no level moved. Each estimates a band of the photoelectron spectrum, without spin–orbit coupling, though beyond about 20 eV a real band often breaks up into satellites. Levels that DFT puts deeper than 40 eV only keep DFT's energies, and are marked so. A level's make-up is Löwdin's, in the free atoms' orbitals.", "dipole_and_polarisability": "ωB97M-V without its VV10 term, in PySCF, with all electrons in x2c-TZVPPall and diffuse functions. The polarisability is the electronic part alone, from the dipole in small static fields."}, "checks_against_measurements": ["On 13 measured peak cross sections of main-group molecules (etchants, CO2 and halides of Si, Ga, Ge and Sn), BEB on Hartree–Fock's levels is off by a mean of 1.54 Å² (20.6%), and it misses the limits that were set beforehand (20% in values, 50% in their differences, and 85% of those with the right sign). Its mean signed error is -9.8%, and its largest is 3.71 Å². Its differences between related molecules are 38% off, and 10 of the 11 that are clearly not zero have the right sign. On those 13, BEB on G₀W₀'s levels is off by 22.7%, and misses the limits too. On 7 more (alcohols, oxides of nitrogen and C2H2), which are too few to judge, the two are off by 12.5% and 20.6%, or 16.1% and 19.5% with a rough value for SiMe4.", "The rates, and the cross sections away from the peak, aren't checked.", "On 240 measured photoelectron bands up to 20 eV, of 50 small closed-shell molecules with no metal (matched in order), G₀W₀ is off by a mean of 0.24 eV (1.6%) and at most 1.0 eV, which passes the limit of 3% that was set beforehand. On 58 measured first bands of closed shells, many with heavy atoms, G₀W₀ is off by a mean of 0.15 eV (1.3%) and at most 0.5 eV, which passes the limit of 3% that was set beforehand. Radicals' aren't checked.", "On 16 measured polarisabilities (of hydrides, halides, three metallocenes and OsO4), ωB97M-V is off by a mean of 0.31 Å³ (3.6%), which passes the limit of 6% that was set beforehand, as do its trends. It had no case like this one, so this counts as unchecked."], "vertical_ionisation_energy_eV": {"ωB97M-V": 7.85, "PBE0-D3(BJ)": 7.47, "r²SCAN-D4": 7.29, "B2GP-PLYP-D3(BJ)": 7.71}, "Hartree–Fock_orbitals_[binding_eV,kinetic_eV,electrons]": [[8.6, 25.8, 2, "moved to the ionisation energy"], [10.0, 37.6, 2], [10.2, 33.9, 2], [11.1, 33.2, 2], [11.5, 29.6, 8], [11.8, 27.1, 2], [12.5, 29.4, 4], [12.9, 32.7, 4], [13.2, 30.5, 2], [14.2, 26.8, 16], [14.6, 25.9, 8], [15.0, 24.7, 8], [15.4, 23.6, 10], [15.8, 22.5, 6], [16.2, 22.3, 4], [17.6, 20.9, 2], [17.9, 24.1, 4], [25.0, 32.9, 16], [25.9, 32.1, 4], [26.2, 28.6, 4], [29.5, 42.5, 4], [304.6, 435.9, 24], [421.9, 601.9, 4]], "BEB_cross_section_Å²": {"8 eV": 0.0383, "10 eV": 0.591, "12 eV": 1.87, "15 eV": 6.28, "20 eV": 19.1, "30 eV": 37.0, "50 eV": 51.3, "70 eV": 53.8, "100 eV": 51.9, "200 eV": 40.4, "500 eV": 23.3, "1000 eV": 14.0}, "its_peak": {"eV": 71, "Å²": 53.8}, "BEB_rate_coefficient_for_Maxwellian_electrons_m³_per_s": {"kT = 2 eV": {"value": 1.3e-15, "with_the_methods'_highest_and_lowest_ionisation_energies": [1.3e-15, 1.6e-15]}, "kT = 3 eV": {"value": 1e-14, "with_the_methods'_highest_and_lowest_ionisation_energies": [1e-14, 1.1e-14]}, "kT = 5 eV": {"value": 6.8e-14, "with_the_methods'_highest_and_lowest_ionisation_energies": [6.8e-14, 7.1e-14]}, "kT = 10 eV": {"value": 3.7e-13, "with_the_methods'_highest_and_lowest_ionisation_energies": [3.7e-13, 3.7e-13]}}, "on_G₀W₀'s_levels": {"G₀W₀_levels_[binding_eV,kinetic_eV,electrons,make-up]": [[8.1, 31.7, 2, "42% N 2p, 20% Sn 5s"], [8.8, 38.6, 2, "54% N 2p, 30% C 2p"], [9.2, 33.2, 2, "43% N 2p, 29% C 2p"], [10.1, 34.2, 2, "51% C 2p, 25% N 2p"], [10.5, 30.8, 6, "66% C 2p"], [10.7, 29.2, 2, "69% C 2p"], [10.9, 27.0, 2, "61% C 2p"], [11.3, 29.9, 4, "44% C 2p, 25% N 2p"], [11.6, 33.2, 4, "37% C 2p, 34% N 2p"], [12.0, 30.9, 2, "36% N 2p, 34% C 2p"], [13.3, 27.5, 14, "58% C 2p, 38% H 1s"], [13.5, 26.5, 10, "58% C 2p, 36% H 1s"], [14.0, 25.3, 8, "59% C 2p, 32% H 1s"], [14.3, 23.8, 10, "58% C 2p, 33% H 1s"], [14.7, 22.4, 8, "55% C 2p, 28% H 1s"], [14.9, 23.6, 2, "53% C 2p"], [15.9, 22.1, 4, "34% N 2p, 24% C 2p"], [16.0, 24.3, 2, "32% C 2p, 31% N 2p"], [21.8, 33.8, 16, "51% C 2s, 38% H 1s"], [22.4, 33.8, 4, "44% C 2s, 32% H 1s"], [22.7, 28.6, 4, "48% C 2s, 32% H 1s"], [24.4, 40.9, 4, "54% N 2s"], [278.7, 435.5, 24, "99% C 1s", "DFT's"], [390.8, 601.4, 4, "100% N 1s", "DFT's"]], "BEB_cross_section_Å²": {"10 eV": 0.748, "12 eV": 3.11, "15 eV": 10.0, "20 eV": 25.2, "30 eV": 45.4, "50 eV": 60.1, "70 eV": 62.1, "100 eV": 59.2, "200 eV": 45.4, "500 eV": 25.9, "1000 eV": 15.5}, "its_peak": {"eV": 68, "Å²": 62.1}, "BEB_rate_coefficient_for_Maxwellian_electrons_m³_per_s": {"kT = 2 eV": 1.9e-15, "kT = 3 eV": 1.4e-14, "kT = 5 eV": 9.1e-14, "kT = 10 eV": 4.6e-13}, "agreement": "Its first level, at 8.06 eV, is 3% above ωB97M-V's vertical ionisation energy. Its peak is 15% above that on Hartree–Fock's levels, and its rate at kT = 3 eV is 41% above theirs."}, "in_ωB97M-V": {"dipole_moment_D": 0.48, "mean_polarisability_Å³": 44.0}, "atoms_in_ωB97X-D3(BJ)_Å": "Sn 0.000 0.000 0.000; C 0.254 -3.036 1.390; Si 1.860 -2.070 1.562; C 1.931 -1.455 3.332; C 3.262 -3.277 1.266; N 1.874 -0.772 0.409; Si 3.356 0.012 -0.031; C 3.007 1.702 -0.766; C 4.431 0.324 1.478; C 4.385 -0.999 -1.231; H -0.633 -2.446 1.675; H 0.108 -3.408 0.364; H 0.282 -3.912 2.059; H 1.842 -2.295 4.041; H 2.870 -0.925 3.549; H 1.099 -0.759 3.529; H 3.227 -3.679 0.241; H 4.252 -2.824 1.421; H 3.169 -4.123 1.966; H 2.404 1.655 -1.682; H 3.960 2.203 -1.001; H 2.476 2.339 -0.039; H 3.911 0.961 2.211; H 4.734 -0.602 1.987; H 5.351 0.848 1.169; H 3.802 -1.361 -2.088; H 4.823 -1.875 -0.730; H 5.216 -0.389 -1.622; C -2.553 1.561 -2.826; Si -0.737 1.870 -2.479; C 0.051 2.690 -3.967; C -0.660 3.107 -1.062; N 0.105 0.422 -2.021; Si 0.637 -0.713 -3.218; C -0.685 -0.987 -4.525; C 0.935 -2.393 -2.437; C 2.184 -0.151 -4.118; H -3.037 1.100 -1.950; H -2.702 0.890 -3.684; H -3.076 2.508 -3.039; H -0.015 2.074 -4.876; H 1.114 2.911 -3.781; H -0.462 3.644 -4.174; H -1.116 4.058 -1.383; H -1.216 2.772 -0.171; H 0.378 3.322 -0.764; H -1.614 -1.372 -4.076; H -0.328 -1.732 -5.255; H -0.931 -0.071 -5.083; H 1.229 -3.112 -3.219; H 1.718 -2.376 -1.668; H 0.009 -2.776 -1.975; H 1.958 0.677 -4.806; H 2.972 0.189 -3.433; H 2.594 -0.980 -4.719", "run_times": ["ωB97X-D3(BJ) relaxations of a neutral species, with its vibrations, and its single points in four functionals and with spin–orbit coupling, and its ions at that structure, its Hartree–Fock orbitals and its dipole in small fields, in PySCF (55 atoms): 10,061 s on 32 vCPUs (AMD EPYC).", "ωB97X-D3(BJ) single points of a neutral and its cation, with the neutral's Hartree–Fock orbitals and G0W0 levels, in PySCF (55 atoms): 2,654 s on 60 vCPUs (Intel Xeon)."]}